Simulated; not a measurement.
{"formula": "K2Li2PaS4", "space_group": "C2/m", "property": "magnetic ground state among collinear orders", "method": {"name": "r²SCAN", "program": "dft", "known_error": "On compounds of Ce, Yb and the actinides in our tests, it told rightly whether a magnet has a net moment or is an antiferromagnet in 29 of 41, and gave moments to 30 of 43 that have no magnetic order. Its competing phases and elements may have used any of our builds. Put on one zero, their energies agreed within 0.13 meV per atom in nine of ten, but about one magnetic run in fifty ended in another state."}, "notes": ["The moments are spins alone, and a site's is that within a sphere whose radius is about 0.4 of its atom's shortest bond.", "The values with spin–orbit coupling rest on a further run, with no atom moved and the spins started along c. All the others leave it out.", "Few compounds of Pa have been made, so a missing competing phase is likelier than usual.", "A partly filled 5f shell has several states in r²SCAN, and a calculation can end in one that is up to 0.1 eV per atom above the lowest, with another gap and another ranking of the magnetic orders.", "The moments on protactinium are the spins alone, without the orbital moment, which opposes the spin and is usually as large or larger. The real moments on protactinium, and their order, may be quite different, or they may vanish.", "The fillings of the 5f orbitals in these states weren't compared, so some of the difference between them may not be a coupling of the spins.", "r²SCAN puts the filled 5f levels of protactinium too high and the empty ones too low, so the real gap may be much wider than r²SCAN's.", "With spin–orbit coupling a gap in r²SCAN is usually too narrow, so it needn't be nearer the real one than the gap without."], "caution": "Some of these results are doubtful; see the notes after them.", "structure": {"cell": {"a": 14.845, "b": 4.113, "c": 7.49, "beta": 110.55}, "sites": [["K", "4i", 0.1391, 0, 0.5638], ["Li", "4i", 0.3168, 0, 0.0108], ["Pa", "2a", 0, 0, 0], ["S", "4i", 0.1965, 0, 0.1688], ["S", "4i", 0.4824, 0, 0.2332]], "relaxed_in": "r²SCAN", "starting_structure": "a calculated one from the Alexandria database"}, "values": {"magnetic_order": "antiferromagnetic", "kind_of_order_is_decided_in_this_method": true, "net_moment_μB_per_formula_unit": 0.0, "site_moments_μB": {"Pa": [0.93, -0.93]}, "with_spin_orbit": {"sizes_of_spin_moments_μB": {"Pa": 0.85}}, "without_it_on_the_same_k_points": {"sizes_of_spin_moments_μB": {"Pa": 0.93}}, "list_of_orders": [{"order": "the ground state's order (spins opposed in all of the Pa–Pa pairs at 4.06 Å, all at 7.53 Å and half at 7.69 Å)", "energy_meV_per_magnetic_atom": -134}, {"order": "spins opposed in all of the Pa–Pa pairs at 4.06 Å, none at 7.53 Å and half at 7.69 Å", "energy_meV_per_magnetic_atom": -134}, {"order": "spins opposed in none of the Pa–Pa pairs at 4.06 Å, all at 7.53 Å and none at 7.69 Å", "energy_meV_per_magnetic_atom": -0.4}, {"order": "spins opposed in none of the Pa–Pa pairs at 4.06 Å, all at 7.53 Å and all at 7.69 Å", "energy_meV_per_magnetic_atom": 0.0}, {"order": "parallel spins", "energy_meV_per_magnetic_atom": 0}]}, "ground_state": {"method": "r²SCAN", "program": "dft", "energy_above_hull_meV_per_atom": 9}, "notes_on_the_results": {"notes": ["By their coarse meshes of k-points, the list's energies can be several meV off.", "Spins are opposed in all of the Pa–Pa pairs at 4.11 Å. The spins form alternating (1 1 −1) layers, 3.6 Å apart.", "This is the lowest state found from seven collinear starts. The list's distances and energies, per Pa, are from rougher runs with fewer k-points, on the structure relaxed from parallel spins. With the two compared states relaxed and with the full k-points, this state lies 146 meV per Pa below parallel spins. The list leaves out further states, from +0.6 up. In the list, the states at −0.4, 0.0 and 0 are metals."]}}